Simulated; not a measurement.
{"material": "amorphous Al₅₁Sr₄₉ oxide", "family": "amorphous high-κ oxides", "design": {"base": "Al", "second": "Sr", "second_percent": 49, "third": null, "third_percent": 0, "fourth": null, "fourth_percent": 0, "nitrogen": 0}, "nominal_atomic_percent": {"Al": 22.62, "O": 55.65, "Sr": 21.73}, "method": "One cell of this glass, which learned potentials quenched from the melt and DFT then relaxed. One cell's values scatter about the glass's. Springs kept the hot anions from pairing. So fast a quench leaves more disorder than a real glass has, and the composition may really crystallise or unmix. VASP then calculated the cells in r²SCAN+rVV10 at one k-point, without spin. A cell counts as relaxed if no force is over 0.15 eV/Å. A learned potential proposes how the ions follow a strain or a field, and directions in which it slides are pinned. That can leave one cell's modulus a fifth too high. The moduli are Voigt's averages, an upper bound. Neighbours are counted within 1.32 times the cation's usual distance to its three nearest anions, and their means are over the cations. The mean bond length averages each kind of bond's median. The formation energy is from the elements' crystals and molecules, whose runs had their own cutoff and k-meshes, with no correction. The electrons' responses are plain r²SCAN's. The spectrum is of independent electrons on a finer mesh, with the empty bands raised by HSE06's shift. Tauc's line is fitted where α is 30,000 to 200,000 per cm, and no gap is given where it ends well below the cells' lowest transitions. The index is at 633 nm, from ε∞ in a finite field, with that spectrum's dispersion.", "check_against_measurements": {"summary": "Against measurements on dense films and bulk glasses of oxides and oxynitrides, this method's mean error, and its root-mean-square error in a change, were: density 1% low and 5% (45 cases); Young's modulus 18% low and 21% (29 cases); index 1% high and 3% (34 cases); dielectric constant κ 3% low and 37% (76 cases); Tauc gap 13% low and 23% (31 cases, and 1 with no value). Over amorphous materials of all sorts, they were 1% high and 2% for 50 bond lengths, and 1% high and 13% for 53 coordination numbers. No formation energy or thermal conductivity was compared.", "properties": {"density": {"bar": "met", "least_change_taken_as_resolved": "12%"}, "Young's modulus": {"bar": "missed, with an error in a change of 21% (23% among films), against a bar of 11% and 64% for predicting no change", "least_change_taken_as_resolved": "26%"}, "refractive index": {"bar": "missed, with an error in a change of 4.1% among films, against a bar of 3.5% and 19% for predicting no change", "least_change_taken_as_resolved": "7%"}, "dielectric constant κ": {"bar": "missed, with an error in a change of 37% (45% among films), against a bar of 15% and 90% for predicting no change", "least_change_taken_as_resolved": "57%"}, "Tauc gap": {"bar": "missed, with an error in a change of 23%, against a bar of 9% and 39% for predicting no change", "least_change_taken_as_resolved": "26%"}, "mean bond length": {"bar": "missed, with an error in a change of 2.7% among films, against a bar of 2% and 22% for predicting no change", "least_change_taken_as_resolved": "4%"}, "mean coordination number": {"bar": "missed, with an error in a change of 13% (15% among films), against a bar of 10% and 69% for predicting no change", "least_change_taken_as_resolved": "17%"}}}, "atoms_in_the_cell": {"Al": 22, "O": 54, "Sr": 21}, "density_g_per_cm3": 3.73, "youngs_modulus_gpa": 76.993, "mean_coordination": 5.163, "mean_bond_length_angstrom": 2.258, "formation_energy_ev_per_atom": -3.211, "bulk_modulus_gpa": 61.583, "shear_modulus_gpa": 29.805, "failures": [], "structure_from_the_learned_potential": {"cubic_cell_side_angstrom": 11.376, "positions_angstrom": {"Al": [[3.463, 9.557, 4.504], [3.313, 4.355, 3.209], [3.769, 6.117, 10.33], [4.233, 7.645, 7.654], [7.253, 4.657, 4.092], [1.038, 8.772, 8.267], [7.734, 6.324, 1.96], [0.109, 10.835, 1.715], [5.064, 10.329, 7.036], [8.428, 11.172, 2.223], [3.533, 11.332, 1.591], [0.456, 3.014, 5.845], [11.001, 10.959, 9.936], [4.371, 6.627, 4.778], [0.255, 2.746, 8.705], [5.237, 3.773, 5.403], [4.837, 5.852, 1.142], [9.736, 6.191, 4.211], [0.18, 4.175, 2.755], [0.6, 5.841, 9.774], [9.842, 5.124, 0.287], [7.751, 11.023, 5.376]], "O": [[10.659, 2.803, 7.164], [3.844, 6.427, 6.451], [3.639, 10.483, 5.991], [11.194, 5.824, 3.286], [4.149, 1.597, 1.417], [7.364, 10.84, 3.648], [4.691, 7.117, 9.27], [6.661, 3.081, 4.617], [4.598, 4.434, 2.067], [8.58, 4.266, 10.75], [5.798, 5.493, 4.803], [6.28, 11.329, 6.285], [1.978, 2.465, 8.996], [11.188, 4.321, 9.351], [4.527, 10.282, 0.609], [8.078, 6.542, 7.834], [6.155, 6.908, 1.482], [3.069, 5.977, 3.817], [1.75, 0.148, 1.703], [10.938, 1.204, 9.25], [0.071, 9.104, 1.925], [1.87, 3.853, 2.332], [2.319, 5.426, 9.754], [11.288, 6.191, 11.338], [10.144, 11.356, 2.859], [8.706, 9.667, 5.868], [8.361, 7.056, 3.439], [3.505, 6.894, 0.53], [7.203, 1.644, 9.976], [3.825, 3.226, 4.481], [5.198, 3.465, 7.069], [10.286, 7.107, 5.579], [8.821, 4.81, 4.878], [7.831, 1.415, 1.794], [0.013, 3.028, 4.113], [1.943, 8.742, 4.233], [0.27, 9.53, 6.91], [8.768, 6.549, 0.61], [10.468, 3.84, 1.409], [7.516, 4.628, 2.382], [1.114, 10.034, 9.552], [2.699, 8.406, 7.989], [4.975, 4.951, 10.911], [1.13, 4.545, 6.306], [10.729, 11.264, 0.229], [9.61, 10.044, 9.41], [4.776, 8.265, 4.338], [5.552, 8.646, 7.128], [7.938, 9.96, 1.06], [1.241, 1.438, 5.998], [8.623, 1.12, 5.716], [0.24, 7.194, 8.64], [3.928, 10.804, 3.266], [4.646, 10.836, 8.683]], "Sr": [[3.047, 4.223, 7.683], [7.103, 6.009, 9.857], [2.412, 0.289, 7.769], [10.4, 0.324, 6.967], [3.422, 9.278, 10.229], [1.388, 6.862, 5.755], [6.602, 10.884, 10.448], [5.93, 9.169, 2.32], [2.116, 1.45, 3.826], [10.821, 9.317, 4.446], [5.66, 1.26, 3.426], [9.531, 8.422, 7.72], [1.555, 7.266, 2.13], [7.239, 7.594, 5.766], [2.617, 3.016, 0.094], [6.958, 1.956, 7.573], [9.928, 5.137, 7.242], [6.448, 3.08, 0.541], [9.103, 2.362, 3.738], [9.374, 2.017, 11.12], [9.841, 8.639, 0.211]]}}, "structure_relaxed_by_dft": {"cubic_cell_side_angstrom": 11.366, "positions_angstrom": {"Al": [[3.467, 9.55, 4.499], [3.305, 4.347, 3.204], [3.775, 6.119, 10.318], [4.239, 7.643, 7.645], [7.243, 4.654, 4.091], [1.043, 8.758, 8.265], [7.734, 6.324, 1.956], [0.094, 10.824, 1.716], [5.071, 10.33, 7.034], [8.415, 11.15, 2.22], [3.521, 11.327, 1.592], [0.438, 3.008, 5.842], [10.982, 10.943, 9.927], [4.363, 6.62, 4.771], [0.252, 2.738, 8.697], [5.232, 3.769, 5.401], [4.835, 5.858, 1.148], [9.734, 6.182, 4.211], [0.184, 4.166, 2.748], [0.608, 5.826, 9.771], [9.84, 5.112, 0.278], [7.746, 11.021, 5.364]], "O": [[10.634, 2.797, 7.165], [3.843, 6.422, 6.447], [3.656, 10.486, 5.977], [11.193, 5.812, 3.292], [4.13, 1.609, 1.445], [7.347, 10.823, 3.644], [4.696, 7.128, 9.265], [6.653, 3.077, 4.614], [4.593, 4.439, 2.069], [8.575, 4.262, 10.725], [5.787, 5.486, 4.797], [6.294, 11.333, 6.299], [1.977, 2.457, 8.977], [11.183, 4.309, 9.356], [4.532, 10.296, 0.603], [8.066, 6.54, 7.826], [6.161, 6.912, 1.47], [3.056, 5.968, 3.818], [1.736, 0.134, 1.708], [10.934, 1.193, 9.238], [0.047, 9.091, 1.935], [1.869, 3.842, 2.317], [2.327, 5.412, 9.748], [11.288, 6.182, 11.336], [10.127, 11.346, 2.862], [8.703, 9.668, 5.867], [8.369, 7.054, 3.432], [3.505, 6.901, 0.53], [7.189, 1.655, 9.968], [3.813, 3.225, 4.486], [5.202, 3.459, 7.07], [10.275, 7.101, 5.583], [8.813, 4.807, 4.877], [7.815, 1.401, 1.781], [0.014, 3.028, 4.109], [1.941, 8.738, 4.234], [0.275, 9.526, 6.912], [8.762, 6.533, 0.598], [10.449, 3.833, 1.414], [7.513, 4.63, 2.382], [1.102, 10.009, 9.557], [2.705, 8.41, 7.977], [4.974, 4.955, 10.906], [1.114, 4.537, 6.312], [10.699, 11.243, 0.229], [9.582, 10.041, 9.397], [4.772, 8.257, 4.328], [5.555, 8.644, 7.112], [7.931, 9.937, 1.055], [1.217, 1.427, 5.991], [8.626, 1.127, 5.681], [0.251, 7.178, 8.633], [3.921, 10.788, 3.26], [4.639, 10.817, 8.682]], "Sr": [[3.043, 4.207, 7.671], [7.107, 6.002, 9.859], [2.399, 0.266, 7.753], [10.38, 0.319, 6.956], [3.426, 9.265, 10.228], [1.385, 6.846, 5.757], [6.593, 10.875, 10.427], [5.917, 9.167, 2.31], [2.098, 1.447, 3.816], [10.814, 9.307, 4.447], [5.647, 1.248, 3.436], [9.525, 8.415, 7.711], [1.542, 7.262, 2.127], [7.242, 7.595, 5.753], [2.657, 3.043, 0.075], [6.998, 1.983, 7.557], [9.912, 5.131, 7.246], [6.439, 3.075, 0.543], [9.095, 2.365, 3.709], [9.351, 2.011, 11.098], [9.829, 8.623, 0.203]]}}, "run_times": ["melt and quench on the learned potential PET-MAD-S 1.6 (with VASP's single points, to correct its pressure), 6 runs (97 to 99 atoms): 6,889 to 11,015 s each on 4 vCPUs (AMD EPYC).", "r²SCAN+rVV10 relaxation in VASP, 6 runs (97 to 99 atoms): 334 to 1,056 s each on 16 vCPUs (AMD EPYC, Intel Xeon).", "r²SCAN response to a field in VASP, 4 runs (97 to 99 atoms): 760 to 1,653 s each on 16 vCPUs (AMD EPYC, Intel Xeon).", "r²SCAN+rVV10 force constants in VASP, 4 runs (97 to 99 atoms): 484 to 660 s each on 16 vCPUs (AMD EPYC).", "r²SCAN+rVV10 elastic constants in VASP, 6 runs (97 to 99 atoms): 987 to 1,463 s each on 16 vCPUs (AMD EPYC, Intel Xeon).", "HSE06 levels in VASP, 4 runs (97 to 99 atoms): 202 to 339 s each on 16 vCPUs (AMD EPYC, Intel Xeon).", "r²SCAN optical spectrum in VASP, 4 runs (97 to 99 atoms): 599 to 920 s each on 16 vCPUs (AMD EPYC)."]}